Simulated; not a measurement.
{"formula": "Tl2CdSnSe4", "space_group": "I-42m", "property": "relaxed structure and ground state", "method": {"name": "LAK", "program": "VASP 6.6.1", "in_general": "The crystal is relaxed with density functional theory in VASP, a plane-wave PAW code, using LAK, a meta-GGA functional, with spin. DFT starts from a learned potential's guess (PET-MAD or PET-OMat) where that lies near the starting structure, and from the starting structure too where the guess goes far. A few collinear magnetic orders are tried wherever a moment survives, and the relaxation keeps the starting symmetry unless such an order lowers it. All this is at 0 K, for perfectly ordered crystals, without zero-point energy, spin–orbit coupling, a Hubbard U or long-range dispersion forces. VASP gives the energies, forces and stresses, and our own optimiser moves the atoms and the cell, with the stress corrected for the finite cutoff.", "caveats": ["Spin–orbit coupling, which is left out, may narrow this gap. In our tests on 202 insulators with thallium, pooled over methods from PBE and r²SCAN to hybrids and G₀W₀, it took 0.15 eV off the gap in the median, and up to 1.0."]}, "values": {"volume_Å3_per_atom": 31.33, "density_g_per_cm3": 6.33, "formation_energy_eV_per_atom": -0.605, "band_gap_eV": 1.48, "least_direct_gap_eV": 1.48, "magnetic_order": "none"}, "structure": {"cell": {"a": 8.404, "c": 7.098}, "sites": [["Tl", "4c", 0, 0.5, 0], ["Cd", "2a", 0, 0, 0], ["Sn", "2b", 0, 0, 0.5], ["Se", "8i", 0.1667, 0.1667, 0.2679]], "relaxed_in": "LAK", "starting_structure": "a calculated one, made by putting other elements into a structure from the Materials Project or the Crystallography Open Database and relaxing it with the learned potential PET-OMat", "before_relaxation": {"space_group": "I-42m", "cell": {"a": 8.253, "c": 7.038}, "sites": [["Tl", "4c", 0, 0.5, 0], ["Cd", "2a", 0, 0, 0], ["Sn", "2b", 0, 0, 0.5], ["Se", "8i", 0.1704, 0.1704, 0.2661]]}}, "notes_on_the_results": {"notes": ["Relaxed Tl₂CdSnSe₄: space group I-42m, 8 atoms in the primitive cell, 31.33 Å³ per atom, 6.33 g/cm³", "Neighbours: Tl has 8 Se (4 at 3.54 and 4 at 3.66 Å) and 2 Tl at 3.55 Å. Cd has 4 Se at 2.75 Å [CdSe₄ tetrahedron, angles 92 to 119°]. Sn has 4 Se at 2.58 Å [SnSe₄ tetrahedron, angles 101 to 114°]. Se has 1 Sn at 2.58 Å, 1 Cd at 2.75 Å (Sn–Se–Cd 84°) and 4 Tl (2 at 3.54 and 2 at 3.66 Å). The shortest Cd–Sn distance is 3.55 Å.", "Formation energy: −0.605 eV per atom, from hcp Tl (space group P6_3/mmc), hcp Cd (space group P6_3/mmc), grey Sn (space group Fd-3m) and trigonal Se (space group P3_121).", "Magnetism: no moments survive from a start with parallel spins.", "Band gap (LAK): 1.48 eV, direct, at the zone-boundary point k = (1, 0, 0). Spin–orbit coupling, which is left out, may narrow this gap. In our tests on 202 insulators with thallium, pooled over methods from PBE and r²SCAN to hybrids and G₀W₀, it took 0.15 eV off the gap in the median, and up to 1.0. Here k is in the reciprocal axes of the conventional cell."]}, "run_times": {"this_calculation": ["The learned potential PET-MAD, first guess at the structure, which DFT may not use (8 atoms): 13 s on 4 vCPUs (AMD EPYC).", "VASP, LAK single point (8 atoms, 3×3×3 k-mesh, spin-polarised, light settings): 3.0 min on 4 vCPUs (Intel Xeon).", "The learned potential PET-OMat, finite-difference Hessian to precondition DFT's relaxation, 2 runs (8 atoms): 8 to 10 s each on 4 vCPUs.", "VASP, LAK relaxation (8 atoms, 3×3×3 k-mesh, 4 steps): 5.3 min on 4 vCPUs (Intel Xeon).", "VASP, LAK relaxation (8 atoms, 5×5×5 k-mesh, 3 steps): 2.7 min on 16 vCPUs (AMD EPYC).", "VASP, LAK single point with band energies (8 atoms, 32 k-points, bands at 39 k-points): 6.5 min on 4 vCPUs (Intel Xeon).", "Together these used 1.7 vCPU-hours."]}}